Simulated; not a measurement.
{"material": "amorphous La₂Si₂O₇ on GaN", "family": "amorphous insulators on GaN and silicon carbide", "design": {"channel": "GaN", "host": "Si", "guest": "La", "share": 0.5, "nitrogen": 0}, "what": "one periodic stack of amorphous La₂Si₂O₇ and GaN(0001), with two interfaces", "formula": "Ga120La20H18N120O79Si20", "method": "Quenched from the melt with the learned potential PET-MAD, and partly relaxed in r²SCAN with the channel's inner planes held. The barriers use this stack's line-up, HSE06 edges for the channel, and dielectric-dependent PBE0 edges for the vibrating glass. The channel is two mirrored halves, whose backs are capped with hydrogen and face each other across a gap.", "check_against_measurements": {"summary": "Barriers for holes were compared with 18 photoemission values from three groups, mostly of simple oxides on GaN. A change of insulator within one group's values was 0.63 eV off, against 1.03 eV for predicting no change, but among the metal oxides alone it was hardly better than predicting no change. Barriers for electrons failed the same check (1.6 eV off, no better than no change), and oxynitrides, the interface's own dipole and the other properties are unchecked.", "properties": {"barrier for holes": {"bar": "missed, with an error in a change of 0.63 eV, where 0.5 was allowed and predicting no change gives 1.03", "least_change_taken_as_resolved": "0.65 eV"}}, "failed": {"barrier for electrons": "an error in a change of 1.63 eV, against a bar of 0.50 and 1.60 for predicting no change"}}, "known_limit": "Against 12 measured cases on GaN and SiC, ten of this method's conduction edges were within about 0.8 eV, as often high as low. MgO's was about 3 eV too low, and that of an oxide of Al and Ti 1.5 eV too high. So a change in the barrier for electrons between insulators was no better than predicting none.", "caveats": ["By our own rule, a cell is partly crystallised if its cations' strongest Bragg peak is over half a perfect crystal's. Glassy ones have 0.15 to 0.4 of it, and some lie between.", "The hybrid's gaps of these glasses can miss those of real films by about 2 eV either way. Silica's is 9.9 eV against a measured 8.9 (Afanas'ev and Stesmans, 2000), and MgO's barriers on GaN are 2.3 eV for holes and 0.1 for electrons, against a measured 1.2 and 2.8 (Supardan and colleagues, 2019)."], "against_photoemission": "This very pair wasn't compared. In the check's La₂O₃ on GaN, the barrier for holes is 0.97 eV below one group's measured value. In the check's SiO₂ on GaN, the barrier for holes is within 0.1 eV of the median of 2 series of measurements (whose values span 1.2 eV). This design may miss by another amount.", "quench_ps": 13.8, "partly_crystallised": false, "strongest_bragg_peak_of_the_cations": 0.269, "barriers_ev": {"electrons": 2.428, "holes": 1.167}, "r2scan_gap_at_one_k_point_ev": 2.287, "largest_force_left_ev_angstrom": 0.085, "structure_from_learned_potential": {"lattice_angstrom": [[9.567, 5.524, 0.0], [-9.567, 5.524, 0.0], [0.0, 0.0, 46.942]], "sites_fractional": [["Ga", 0.9985, 0.5004, 0.5916], ["Ga", 0.1684, 0.8412, 0.5989], ["Ga", 0.993, 0.001, 0.599], ["Ga", 0.1613, 0.3332, 0.5971], ["Ga", 0.3367, 0.6652, 0.5982], ["Ga", 0.3294, 0.1726, 0.5991], ["Ga", 0.5069, 0.5015, 0.5995], ["Ga", 0.6651, 0.836, 0.5953], ["Ga", 0.4974, 0.0001, 0.5936], ["Ga", 0.6578, 0.3265, 0.6], ["Ga", 0.84, 0.6668, 0.5978], ["Ga", 0.8294, 0.1702, 0.5948], ["N", 0.1685, 0.6699, 0.5859], ["N", 0.33, 0.0044, 0.584], ["N", 0.1595, 0.1644, 0.5846], ["N", 0.3368, 0.5, 0.5848], ["N", 0.4977, 0.8312, 0.5822], ["N", 0.4984, 0.3342, 0.5841], ["N", 0.6727, 0.6707, 0.5854], ["N", 0.8308, 0.0015, 0.5829], ["N", 0.6627, 0.1681, 0.5827], ["N", 0.8277, 0.4946, 0.584], ["N", 0.0002, 0.8374, 0.5848], ["N", 0.9969, 0.335, 0.5822], ["Ga", 0.1688, 0.6688, 0.5423], ["Ga", 0.3322, 0.0013, 0.5424], ["Ga", 0.1659, 0.1658, 0.5429], ["Ga", 0.3346, 0.4999, 0.543], ["Ga", 0.4998, 0.8328, 0.5413], ["Ga", 0.4996, 0.3332, 0.5429], ["Ga", 0.6669, 0.6664, 0.5427], ["Ga", 0.8338, 1.0, 0.5417], ["Ga", 0.6664, 0.1679, 0.5417], ["Ga", 0.8305, 0.4984, 0.5419], ["Ga", 0.0001, 0.8345, 0.5428], ["Ga", 0.0002, 0.3326, 0.5409], ["N", 0.0, 0.5, 0.5287], ["N", 0.1667, 0.8333, 0.5287], ["N", 0.0, 0.0, 0.5287], ["N", 0.1667, 0.3333, 0.5287], ["N", 0.3333, 0.6667, 0.5287], ["N", 0.3333, 0.1667, 0.5287], ["N", 0.5, 0.5, 0.5287], ["N", 0.6667, 0.8333, 0.5287], ["N", 0.5, 0.0, 0.5287], ["N", 0.6667, 0.3333, 0.5287], ["N", 0.8333, 0.6667, 0.5287], ["N", 0.8333, 0.1667, 0.5287], ["Ga", 0.0, 0.5, 0.4871], ["Ga", 0.1667, 0.8333, 0.4871], ["Ga", 0.0, 0.0, 0.4871], ["Ga", 0.1667, 0.3333, 0.4871], ["Ga", 0.3333, 0.6667, 0.4871], ["Ga", 0.3333, 0.1667, 0.4871], ["Ga", 0.5, 0.5, 0.4871], ["Ga", 0.6667, 0.8333, 0.4871], ["Ga", 0.5, 0.0, 0.4871], ["Ga", 0.6667, 0.3333, 0.4871], ["Ga", 0.8333, 0.6667, 0.4871], ["Ga", 0.8333, 0.1667, 0.4871], ["N", 0.1667, 0.6667, 0.4734], ["N", 0.3333, 1.0, 0.4734], ["N", 0.1667, 0.1667, 0.4734], ["N", 0.3333, 0.5, 0.4734], ["N", 0.5, 0.8333, 0.4734], ["N", 0.5, 0.3333, 0.4734], ["N", 0.6667, 0.6667, 0.4734], ["N", 0.8333, 1.0, 0.4734], ["N", 0.6667, 0.1667, 0.4734], ["N", 0.8333, 0.5, 0.4734], ["N", 0.0, 0.8333, 0.4734], ["N", 1.0, 0.3333, 0.4734], ["Ga", 0.1667, 0.6667, 0.4317], ["Ga", 0.3333, 1.0, 0.4317], ["Ga", 0.1667, 0.1667, 0.4317], ["Ga", 0.3333, 0.5, 0.4317], ["Ga", 0.5, 0.8333, 0.4317], ["Ga", 0.5, 0.3333, 0.4317], ["Ga", 0.6667, 0.6667, 0.4317], ["Ga", 0.8333, 1.0, 0.4317], ["Ga", 0.6667, 0.1667, 0.4317], ["Ga", 0.8333, 0.5, 0.4317], ["Ga", 0.0, 0.8333, 0.4317], ["Ga", 1.0, 0.3333, 0.4317], ["N", 0.0, 0.5, 0.4181], ["N", 0.1667, 0.8333, 0.4181], ["N", 0.0, 0.0, 0.4181], ["N", 0.1667, 0.3333, 0.4181], ["N", 0.3333, 0.6667, 0.4181], ["N", 0.3333, 0.1667, 0.4181], ["N", 0.5, 0.5, 0.4181], ["N", 0.6667, 0.8333, 0.4181], ["N", 0.5, 0.0, 0.4181], ["N", 0.6667, 0.3333, 0.4181], ["N", 0.8333, 0.6667, 0.4181], ["N", 0.8333, 0.1667, 0.4181], ["Ga", 0.0, 0.5, 0.3764], ["Ga", 0.1667, 0.8333, 0.3764], ["Ga", 0.0, 0.0, 0.3764], ["Ga", 0.1667, 0.3333, 0.3764], ["Ga", 0.3333, 0.6667, 0.3764], ["Ga", 0.3333, 0.1667, 0.3764], ["Ga", 0.5, 0.5, 0.3764], ["Ga", 0.6667, 0.8333, 0.3764], ["Ga", 0.5, 0.0, 0.3764], ["Ga", 0.6667, 0.3333, 0.3764], ["Ga", 0.8333, 0.6667, 0.3764], ["Ga", 0.8333, 0.1667, 0.3764], ["N", 0.1667, 0.6667, 0.3628], ["N", 0.3333, 1.0, 0.3628], ["N", 0.1667, 0.1667, 0.3628], ["N", 0.3333, 0.5, 0.3628], ["N", 0.5, 0.8333, 0.3628], ["N", 0.5, 0.3333, 0.3628], ["N", 0.6667, 0.6667, 0.3628], ["N", 0.8333, 1.0, 0.3628], ["N", 0.6667, 0.1667, 0.3628], ["N", 0.8333, 0.5, 0.3628], ["N", 0.0, 0.8333, 0.3628], ["N", 1.0, 0.3333, 0.3628], ["H", 0.3333, 1.0, 0.341], ["H", 0.1667, 0.1667, 0.341], ["H", 0.3333, 0.5, 0.341], ["H", 0.5, 0.8333, 0.341], ["H", 0.6667, 0.6667, 0.341], ["H", 0.6667, 0.1667, 0.341], ["H", 0.8333, 0.5, 0.341], ["H", 0.0, 0.8333, 0.341], ["H", 1.0, 0.3333, 0.341], ["Ga", 0.0018, 0.4972, 0.0007], ["Ga", 0.1662, 0.8296, 0.0009], ["Ga", 0.0023, 0.9967, 0.0005], ["Ga", 0.1696, 0.3307, 0.0007], ["Ga", 0.3352, 0.6657, 0.0001], ["Ga", 0.3368, 0.1651, 0.0007], ["Ga", 0.5032, 0.5006, 0.0013], ["Ga", 0.6702, 0.8328, 0.0012], ["Ga", 0.5003, 0.9972, 0.9993], ["Ga", 0.6684, 0.3319, 0.9996], ["Ga", 0.8354, 0.6616, 0.9984], ["Ga", 0.8372, 0.1628, 0.0], ["N", 0.1678, 0.6637, 0.014], ["N", 0.3345, 0.9983, 0.0137], ["N", 0.1684, 0.1621, 0.014], ["N", 0.336, 0.5013, 0.0141], ["N", 0.5032, 0.8332, 0.0136], ["N", 0.5036, 0.3329, 0.014], ["N", 0.671, 0.6654, 0.0131], ["N", 0.8363, 0.9971, 0.0151], ["N", 0.6677, 0.164, 0.0122], ["N", 0.8336, 0.4969, 0.0142], ["N", 0.9994, 0.828, 0.0131], ["N", 0.0028, 0.3306, 0.0134], ["Ga", 0.1668, 0.6661, 0.0554], ["Ga", 0.3336, 1.0, 0.0553], ["Ga", 0.1667, 0.1658, 0.0554], ["Ga", 0.3336, 0.5006, 0.0555], ["Ga", 0.5004, 0.8335, 0.0552], ["Ga", 0.5009, 0.3333, 0.0555], ["Ga", 0.6679, 0.6666, 0.0552], ["Ga", 0.8339, 0.9998, 0.0558], ["Ga", 0.6668, 0.1663, 0.0547], ["Ga", 0.8332, 0.4998, 0.0553], ["Ga", 0.9995, 0.8323, 0.055], ["Ga", 0.0004, 0.333, 0.0552], ["N", 0.0, 0.5, 0.069], ["N", 0.1667, 0.8333, 0.069], ["N", 0.0, 0.0, 0.069], ["N", 0.1667, 0.3333, 0.069], ["N", 0.3333, 0.6667, 0.069], ["N", 0.3333, 0.1667, 0.069], ["N", 0.5, 0.5, 0.069], ["N", 0.6667, 0.8333, 0.069], ["N", 0.5, 0.0, 0.069], ["N", 0.6667, 0.3333, 0.069], ["N", 0.8333, 0.6667, 0.069], ["N", 0.8333, 0.1667, 0.069], ["Ga", 0.0, 0.5, 0.1107], ["Ga", 0.1667, 0.8333, 0.1107], ["Ga", 0.0, 0.0, 0.1107], ["Ga", 0.1667, 0.3333, 0.1107], ["Ga", 0.3333, 0.6667, 0.1107], ["Ga", 0.3333, 0.1667, 0.1107], ["Ga", 0.5, 0.5, 0.1107], ["Ga", 0.6667, 0.8333, 0.1107], ["Ga", 0.5, 0.0, 0.1107], ["Ga", 0.6667, 0.3333, 0.1107], ["Ga", 0.8333, 0.6667, 0.1107], ["Ga", 0.8333, 0.1667, 0.1107], ["N", 0.1667, 0.6667, 0.1243], ["N", 0.3333, 1.0, 0.1243], ["N", 0.1667, 0.1667, 0.1243], ["N", 0.3333, 0.5, 0.1243], ["N", 0.5, 0.8333, 0.1243], ["N", 0.5, 0.3333, 0.1243], ["N", 0.6667, 0.6667, 0.1243], ["N", 0.8333, 1.0, 0.1243], ["N", 0.6667, 0.1667, 0.1243], ["N", 0.8333, 0.5, 0.1243], ["N", 0.0, 0.8333, 0.1243], ["N", 1.0, 0.3333, 0.1243], ["Ga", 0.1667, 0.6667, 0.166], ["Ga", 0.3333, 1.0, 0.166], ["Ga", 0.1667, 0.1667, 0.166], ["Ga", 0.3333, 0.5, 0.166], ["Ga", 0.5, 0.8333, 0.166], ["Ga", 0.5, 0.3333, 0.166], ["Ga", 0.6667, 0.6667, 0.166], ["Ga", 0.8333, 1.0, 0.166], ["Ga", 0.6667, 0.1667, 0.166], ["Ga", 0.8333, 0.5, 0.166], ["Ga", 0.0, 0.8333, 0.166], ["Ga", 1.0, 0.3333, 0.166], ["N", 0.0, 0.5, 0.1796], ["N", 0.1667, 0.8333, 0.1796], ["N", 0.0, 0.0, 0.1796], ["N", 0.1667, 0.3333, 0.1796], ["N", 0.3333, 0.6667, 0.1796], ["N", 0.3333, 0.1667, 0.1796], ["N", 0.5, 0.5, 0.1796], ["N", 0.6667, 0.8333, 0.1796], ["N", 0.5, 0.0, 0.1796], ["N", 0.6667, 0.3333, 0.1796], ["N", 0.8333, 0.6667, 0.1796], ["N", 0.8333, 0.1667, 0.1796], ["Ga", 0.0, 0.5, 0.2213], ["Ga", 0.1667, 0.8333, 0.2213], ["Ga", 0.0, 0.0, 0.2213], ["Ga", 0.1667, 0.3333, 0.2213], ["Ga", 0.3333, 0.6667, 0.2213], ["Ga", 0.3333, 0.1667, 0.2213], ["Ga", 0.5, 0.5, 0.2213], ["Ga", 0.6667, 0.8333, 0.2213], ["Ga", 0.5, 0.0, 0.2213], ["Ga", 0.6667, 0.3333, 0.2213], ["Ga", 0.8333, 0.6667, 0.2213], ["Ga", 0.8333, 0.1667, 0.2213], ["N", 0.1667, 0.6667, 0.2349], ["N", 0.3333, 1.0, 0.2349], ["N", 0.1667, 0.1667, 0.2349], ["N", 0.3333, 0.5, 0.2349], ["N", 0.5, 0.8333, 0.2349], ["N", 0.5, 0.3333, 0.2349], ["N", 0.6667, 0.6667, 0.2349], ["N", 0.8333, 1.0, 0.2349], ["N", 0.6667, 0.1667, 0.2349], ["N", 0.8333, 0.5, 0.2349], ["N", 0.0, 0.8333, 0.2349], ["N", 1.0, 0.3333, 0.2349], ["H", 0.3333, 1.0, 0.2567], ["H", 0.1667, 0.1667, 0.2567], ["H", 0.3333, 0.5, 0.2567], ["H", 0.5, 0.8333, 0.2567], ["H", 0.6667, 0.6667, 0.2567], ["H", 0.6667, 0.1667, 0.2567], ["H", 0.8333, 0.5, 0.2567], ["H", 0.0, 0.8333, 0.2567], ["H", 1.0, 0.3333, 0.2567], ["O", 0.5244, 0.6028, 0.7284], ["La", 0.4094, 0.7316, 0.72], ["O", 0.8558, 0.7683, 0.825], ["La", 0.1019, 0.3267, 0.7409], ["O", 0.6027, 0.3842, 0.8904], ["O", 0.8146, 0.0372, 0.6814], ["O", 0.8288, 0.9731, 0.9167], ["O", 0.4903, 0.5608, 0.8355], ["O", 0.8881, 0.6422, 0.6351], ["O", 0.3431, 0.7001, 0.9613], ["O", 0.5393, 0.5107, 0.6382], ["O", 0.8564, 0.4781, 0.9143], ["O", 0.143, 0.2349, 0.7861], ["O", 0.1824, 0.828, 0.9615], ["Si", 0.2823, 0.3959, 0.8958], ["O", 0.8438, 0.1265, 0.9623], ["O", 0.7907, 0.6592, 0.8947], ["Si", 0.8126, 0.0248, 0.6476], ["O", 0.6395, 0.3084, 0.6386], ["La", 0.9406, 0.3349, 0.88], ["O", 0.698, 0.8429, 0.9616], ["O", 0.6326, 0.9502, 0.7391], ["O", 0.7401, 0.5619, 0.7277], ["O", 0.2375, 0.0708, 0.8974], ["O", 0.6441, 0.6836, 0.7899], ["Si", 0.2346, 0.1326, 0.8668], ["La", 0.2111, 0.4144, 0.8253], ["O", 0.1425, 0.3478, 0.6343], ["O", 0.7211, 0.4994, 0.7989], ["Si", 0.2664, 0.1792, 0.7109], ["O", 0.49, 0.8807, 0.6807], ["O", 0.2868, 0.2024, 0.7459], ["La", 0.8348, 0.3547, 0.803], ["O", 0.4888, 0.4882, 0.9614], ["O", 0.136, 0.7905, 0.8685], ["O", 0.9119, 0.0917, 0.7352], ["Si", 0.497, 0.8485, 0.6479], ["O", 0.3663, 0.2041, 0.9615], ["O", 0.3756, 0.9216, 0.8267], ["La", 0.5146, 0.1609, 0.92], ["O", 0.2065, 0.0255, 0.7907], ["O", 0.2287, 0.0273, 0.7], ["O", 0.9301, 0.3856, 0.7588], ["O", 0.6103, 0.8487, 0.8273], ["O", 0.3888, 0.6926, 0.6366], ["O", 0.1682, 0.6806, 0.7114], ["Si", 0.7679, 0.5049, 0.8883], ["La", 0.5508, 0.994, 0.7874], ["La", 0.8744, 0.0057, 0.8294], ["O", 0.788, 0.826, 0.7383], ["O", 0.8201, 0.1587, 0.6334], ["La", 0.9634, 0.9446, 0.6928], ["O", 0.7235, 0.7201, 0.6881], ["O", 0.3833, 0.6615, 0.8033], ["O", 0.1266, 0.6379, 0.7948], ["O", 0.4617, 0.9783, 0.9595], ["O", 0.9772, 0.9759, 0.9611], ["O", 0.2969, 0.8263, 0.9162], ["La", 0.317, 0.401, 0.6612], ["O", 0.9664, 0.4205, 0.7027], ["Si", 0.1107, 0.5468, 0.6895], ["O", 0.2867, 0.3066, 0.8658], ["Si", 0.8387, 0.4845, 0.9497], ["Si", 0.8431, 0.989, 0.9513], ["O", 0.8086, 0.0752, 0.8686], ["Si", 0.6873, 0.6761, 0.7209], ["O", 0.9321, 0.9837, 0.6381], ["O", 0.0941, 0.045, 0.8487], ["O", 0.7104, 0.1395, 0.9108], ["O", 0.6583, 0.8811, 0.6365], ["O", 0.4093, 0.302, 0.7932], ["O", 0.2471, 0.5481, 0.7579], ["Si", 0.2553, 0.1816, 0.7818], ["La", 0.606, 0.6736, 0.9207], ["O", 0.9753, 0.4874, 0.9621], ["Si", 0.7871, 0.6718, 0.7969], ["La", 0.079, 0.8382, 0.9099], ["Si", 0.5422, 0.6939, 0.8147], ["O", 0.4808, 0.0285, 0.8768], ["O", 0.3248, 0.1885, 0.6378], ["La", 0.3455, 0.7538, 0.8728], ["O", 0.5975, 0.1763, 0.8267], ["O", 0.584, 0.852, 0.8963], ["La", 0.1083, 0.8328, 0.8209], ["O", 0.7813, 0.9984, 0.7836], ["O", 0.4137, 0.3026, 0.6985], ["Si", 0.7203, 0.0086, 0.8977], ["O", 0.1429, 0.2076, 0.7008], ["O", 0.2338, 0.5089, 0.6934], ["O", 0.3882, 0.5626, 0.8942], ["O", 0.1202, 0.3345, 0.9011], ["Si", 0.3495, 0.3381, 0.9521], ["O", 0.6408, 0.2114, 0.7642], ["O", 0.9197, 0.7241, 0.7757], ["Si", 0.3233, 0.827, 0.9499], ["La", 0.5557, 0.351, 0.7479], ["Si", 0.4599, 0.0644, 0.8452], ["La", 0.4379, 0.1143, 0.666], ["Si", 0.2713, 0.6681, 0.7805], ["O", 0.354, 0.816, 0.7639], ["La", 0.5532, 0.3904, 0.838], ["O", 0.165, 0.5256, 0.857], ["O", 0.0791, 0.5929, 0.6583], ["O", 0.155, 0.8469, 0.6383], ["Si", 0.7789, 0.9619, 0.7503], ["O", 0.9788, 0.7364, 0.6852], ["O", 0.3588, 0.3411, 0.9178], ["La", 0.9791, 0.6099, 0.7413], ["O", 0.8187, 0.4679, 0.8584], ["O", 0.9593, 0.278, 0.8284], ["O", 0.832, 0.6256, 0.9586], ["O", 0.3675, 0.146, 0.8474], ["La", 0.6992, 0.4947, 0.6689], ["O", 0.6276, 0.2715, 0.7008], ["O", 0.2092, 0.3301, 0.9631], ["La", 0.7621, 0.1928, 0.7147], ["O", 0.4777, 0.97, 0.6323], ["O", 0.6906, 0.345, 0.9592], ["Si", 0.0325, 0.7133, 0.6549]]}, "structure_after_r2scan": {"lattice_angstrom": [[9.567, 5.524, 0.0], [-9.567, 5.524, 0.0], [0.0, 0.0, 46.942]], "sites_fractional": [["Ga", 0.9988, 0.5006, 0.5927], ["Ga", 0.1684, 0.8414, 0.5989], ["Ga", 0.9932, 0.0017, 0.5993], ["Ga", 0.1615, 0.3339, 0.5972], ["Ga", 0.3372, 0.6665, 0.5983], ["Ga", 0.33, 0.173, 0.5994], ["Ga", 0.507, 0.5023, 0.5999], ["Ga", 0.6655, 0.8371, 0.5957], ["Ga", 0.4977, 0.0013, 0.5937], ["Ga", 0.6584, 0.3282, 0.6001], ["Ga", 0.8401, 0.6677, 0.5979], ["Ga", 0.8296, 0.1707, 0.595], ["N", 0.1685, 0.6702, 0.5857], ["N", 0.3302, 0.0048, 0.584], ["N", 0.1599, 0.1648, 0.5846], ["N", 0.3373, 0.5013, 0.5848], ["N", 0.4987, 0.8327, 0.5823], ["N", 0.4986, 0.3352, 0.584], ["N", 0.673, 0.6717, 0.5855], ["N", 0.8311, 0.002, 0.5829], ["N", 0.6632, 0.1691, 0.5827], ["N", 0.829, 0.4961, 0.584], ["N", 0.0005, 0.8383, 0.5847], ["N", 0.9969, 0.3356, 0.5822], ["Ga", 0.1685, 0.6686, 0.5425], ["Ga", 0.3321, 0.0014, 0.5425], ["Ga", 0.1659, 0.1658, 0.5431], ["Ga", 0.3348, 0.5002, 0.5432], ["Ga", 0.5, 0.833, 0.5415], ["Ga", 0.4996, 0.3334, 0.5431], ["Ga", 0.667, 0.6666, 0.543], ["Ga", 0.8338, 0.0, 0.5419], ["Ga", 0.6664, 0.1681, 0.5418], ["Ga", 0.8308, 0.4985, 0.5422], ["Ga", 0.0001, 0.8348, 0.543], ["Ga", 0.0001, 0.333, 0.5411], ["N", 0.0, 0.5, 0.5287], ["N", 0.1667, 0.8333, 0.5287], ["N", 0.0, 0.0, 0.5287], ["N", 0.1667, 0.3333, 0.5287], ["N", 0.3333, 0.6667, 0.5287], ["N", 0.3333, 0.1667, 0.5287], ["N", 0.5, 0.5, 0.5287], ["N", 0.6667, 0.8333, 0.5287], ["N", 0.5, 0.0, 0.5287], ["N", 0.6667, 0.3333, 0.5287], ["N", 0.8333, 0.6667, 0.5287], ["N", 0.8333, 0.1667, 0.5287], ["Ga", 0.0, 0.5, 0.4871], ["Ga", 0.1667, 0.8333, 0.4871], ["Ga", 0.0, 0.0, 0.4871], ["Ga", 0.1667, 0.3333, 0.4871], ["Ga", 0.3333, 0.6667, 0.4871], ["Ga", 0.3333, 0.1667, 0.4871], ["Ga", 0.5, 0.5, 0.4871], ["Ga", 0.6667, 0.8333, 0.4871], ["Ga", 0.5, 0.0, 0.4871], ["Ga", 0.6667, 0.3333, 0.4871], ["Ga", 0.8333, 0.6667, 0.4871], ["Ga", 0.8333, 0.1667, 0.4871], ["N", 0.1667, 0.6667, 0.4734], ["N", 0.3333, 1.0, 0.4734], ["N", 0.1667, 0.1667, 0.4734], ["N", 0.3333, 0.5, 0.4734], ["N", 0.5, 0.8333, 0.4734], ["N", 0.5, 0.3333, 0.4734], ["N", 0.6667, 0.6667, 0.4734], ["N", 0.8333, 1.0, 0.4734], ["N", 0.6667, 0.1667, 0.4734], ["N", 0.8333, 0.5, 0.4734], ["N", 0.0, 0.8333, 0.4734], ["N", 1.0, 0.3333, 0.4734], ["Ga", 0.1667, 0.6667, 0.4317], ["Ga", 0.3333, 1.0, 0.4317], ["Ga", 0.1667, 0.1667, 0.4317], ["Ga", 0.3333, 0.5, 0.4317], ["Ga", 0.5, 0.8333, 0.4317], ["Ga", 0.5, 0.3333, 0.4317], ["Ga", 0.6667, 0.6667, 0.4317], ["Ga", 0.8333, 1.0, 0.4317], ["Ga", 0.6667, 0.1667, 0.4317], ["Ga", 0.8333, 0.5, 0.4317], ["Ga", 0.0, 0.8333, 0.4317], ["Ga", 1.0, 0.3333, 0.4317], ["N", 0.0, 0.5, 0.4181], ["N", 0.1667, 0.8333, 0.4181], ["N", 0.0, 0.0, 0.4181], ["N", 0.1667, 0.3333, 0.4181], ["N", 0.3333, 0.6667, 0.4181], ["N", 0.3333, 0.1667, 0.4181], ["N", 0.5, 0.5, 0.4181], ["N", 0.6667, 0.8333, 0.4181], ["N", 0.5, 0.0, 0.4181], ["N", 0.6667, 0.3333, 0.4181], ["N", 0.8333, 0.6667, 0.4181], ["N", 0.8333, 0.1667, 0.4181], ["Ga", 0.0, 0.5, 0.3764], ["Ga", 0.1667, 0.8333, 0.3764], ["Ga", 0.0, 0.0, 0.3764], ["Ga", 0.1667, 0.3333, 0.3764], ["Ga", 0.3333, 0.6667, 0.3764], ["Ga", 0.3333, 0.1667, 0.3764], ["Ga", 0.5, 0.5, 0.3764], ["Ga", 0.6667, 0.8333, 0.3764], ["Ga", 0.5, 0.0, 0.3764], ["Ga", 0.6667, 0.3333, 0.3764], ["Ga", 0.8333, 0.6667, 0.3764], ["Ga", 0.8333, 0.1667, 0.3764], ["N", 0.1667, 0.6667, 0.3628], ["N", 0.3333, 1.0, 0.3628], ["N", 0.1667, 0.1667, 0.3628], ["N", 0.3333, 0.5, 0.3628], ["N", 0.5, 0.8333, 0.3628], ["N", 0.5, 0.3333, 0.3628], ["N", 0.6667, 0.6667, 0.3628], ["N", 0.8333, 1.0, 0.3628], ["N", 0.6667, 0.1667, 0.3628], ["N", 0.8333, 0.5, 0.3628], ["N", 0.0, 0.8333, 0.3628], ["N", 1.0, 0.3333, 0.3628], ["H", 0.3333, 1.0, 0.341], ["H", 0.1667, 0.1667, 0.341], ["H", 0.3333, 0.5, 0.341], ["H", 0.5, 0.8333, 0.341], ["H", 0.6667, 0.6667, 0.341], ["H", 0.6667, 0.1667, 0.341], ["H", 0.8333, 0.5, 0.341], ["H", 0.0, 0.8333, 0.341], ["H", 1.0, 0.3333, 0.341], ["Ga", 0.0005, 0.4974, 0.0006], ["Ga", 0.1647, 0.8299, 0.001], ["Ga", 0.0011, 0.9967, 0.0003], ["Ga", 0.1681, 0.331, 0.0008], ["Ga", 0.3337, 0.6661, 1.0], ["Ga", 0.3356, 0.1655, 0.0007], ["Ga", 0.5017, 0.5006, 0.0013], ["Ga", 0.669, 0.8327, 0.0011], ["Ga", 0.4991, 0.9976, 0.9994], ["Ga", 0.6673, 0.3322, 0.9996], ["Ga", 0.8339, 0.6615, 0.9984], ["Ga", 0.8358, 0.1626, 0.0002], ["N", 0.1665, 0.6638, 0.0141], ["N", 0.3334, 0.9988, 0.0138], ["N", 0.1672, 0.1623, 0.014], ["N", 0.3348, 0.5018, 0.0142], ["N", 0.5024, 0.8335, 0.0135], ["N", 0.5028, 0.3333, 0.0141], ["N", 0.6698, 0.6653, 0.0131], ["N", 0.8353, 0.9969, 0.0152], ["N", 0.6667, 0.1642, 0.0123], ["N", 0.8326, 0.4972, 0.0143], ["N", 0.9979, 0.8281, 0.0132], ["N", 0.0014, 0.3308, 0.0134], ["Ga", 0.1666, 0.6661, 0.0553], ["Ga", 0.3335, 0.0001, 0.0553], ["Ga", 0.1665, 0.1658, 0.0553], ["Ga", 0.3334, 0.5007, 0.0554], ["Ga", 0.5004, 0.8336, 0.0551], ["Ga", 0.5008, 0.3334, 0.0554], ["Ga", 0.6678, 0.6666, 0.055], ["Ga", 0.8338, 0.9997, 0.0558], ["Ga", 0.6665, 0.1664, 0.0547], ["Ga", 0.833, 0.4999, 0.0553], ["Ga", 0.9992, 0.8323, 0.055], ["Ga", 0.0002, 0.3331, 0.0551], ["N", 0.0, 0.5, 0.069], ["N", 0.1667, 0.8333, 0.069], ["N", 0.0, 0.0, 0.069], ["N", 0.1667, 0.3333, 0.069], ["N", 0.3333, 0.6667, 0.069], ["N", 0.3333, 0.1667, 0.069], ["N", 0.5, 0.5, 0.069], ["N", 0.6667, 0.8333, 0.069], ["N", 0.5, 0.0, 0.069], ["N", 0.6667, 0.3333, 0.069], ["N", 0.8333, 0.6667, 0.069], ["N", 0.8333, 0.1667, 0.069], ["Ga", 0.0, 0.5, 0.1107], ["Ga", 0.1667, 0.8333, 0.1107], ["Ga", 0.0, 0.0, 0.1107], ["Ga", 0.1667, 0.3333, 0.1107], ["Ga", 0.3333, 0.6667, 0.1107], ["Ga", 0.3333, 0.1667, 0.1107], ["Ga", 0.5, 0.5, 0.1107], ["Ga", 0.6667, 0.8333, 0.1107], ["Ga", 0.5, 0.0, 0.1107], ["Ga", 0.6667, 0.3333, 0.1107], ["Ga", 0.8333, 0.6667, 0.1107], ["Ga", 0.8333, 0.1667, 0.1107], ["N", 0.1667, 0.6667, 0.1243], ["N", 0.3333, 1.0, 0.1243], ["N", 0.1667, 0.1667, 0.1243], ["N", 0.3333, 0.5, 0.1243], ["N", 0.5, 0.8333, 0.1243], ["N", 0.5, 0.3333, 0.1243], ["N", 0.6667, 0.6667, 0.1243], ["N", 0.8333, 1.0, 0.1243], ["N", 0.6667, 0.1667, 0.1243], ["N", 0.8333, 0.5, 0.1243], ["N", 0.0, 0.8333, 0.1243], ["N", 1.0, 0.3333, 0.1243], ["Ga", 0.1667, 0.6667, 0.166], ["Ga", 0.3333, 1.0, 0.166], ["Ga", 0.1667, 0.1667, 0.166], ["Ga", 0.3333, 0.5, 0.166], ["Ga", 0.5, 0.8333, 0.166], ["Ga", 0.5, 0.3333, 0.166], ["Ga", 0.6667, 0.6667, 0.166], ["Ga", 0.8333, 1.0, 0.166], ["Ga", 0.6667, 0.1667, 0.166], ["Ga", 0.8333, 0.5, 0.166], ["Ga", 0.0, 0.8333, 0.166], ["Ga", 1.0, 0.3333, 0.166], ["N", 0.0, 0.5, 0.1796], ["N", 0.1667, 0.8333, 0.1796], ["N", 0.0, 0.0, 0.1796], ["N", 0.1667, 0.3333, 0.1796], ["N", 0.3333, 0.6667, 0.1796], ["N", 0.3333, 0.1667, 0.1796], ["N", 0.5, 0.5, 0.1796], ["N", 0.6667, 0.8333, 0.1796], ["N", 0.5, 0.0, 0.1796], ["N", 0.6667, 0.3333, 0.1796], ["N", 0.8333, 0.6667, 0.1796], ["N", 0.8333, 0.1667, 0.1796], ["Ga", 0.0, 0.5, 0.2213], ["Ga", 0.1667, 0.8333, 0.2213], ["Ga", 0.0, 0.0, 0.2213], ["Ga", 0.1667, 0.3333, 0.2213], ["Ga", 0.3333, 0.6667, 0.2213], ["Ga", 0.3333, 0.1667, 0.2213], ["Ga", 0.5, 0.5, 0.2213], ["Ga", 0.6667, 0.8333, 0.2213], ["Ga", 0.5, 0.0, 0.2213], ["Ga", 0.6667, 0.3333, 0.2213], ["Ga", 0.8333, 0.6667, 0.2213], ["Ga", 0.8333, 0.1667, 0.2213], ["N", 0.1667, 0.6667, 0.2349], ["N", 0.3333, 1.0, 0.2349], ["N", 0.1667, 0.1667, 0.2349], ["N", 0.3333, 0.5, 0.2349], ["N", 0.5, 0.8333, 0.2349], ["N", 0.5, 0.3333, 0.2349], ["N", 0.6667, 0.6667, 0.2349], ["N", 0.8333, 1.0, 0.2349], ["N", 0.6667, 0.1667, 0.2349], ["N", 0.8333, 0.5, 0.2349], ["N", 0.0, 0.8333, 0.2349], ["N", 1.0, 0.3333, 0.2349], ["H", 0.3333, 1.0, 0.2567], ["H", 0.1667, 0.1667, 0.2567], ["H", 0.3333, 0.5, 0.2567], ["H", 0.5, 0.8333, 0.2567], ["H", 0.6667, 0.6667, 0.2567], ["H", 0.6667, 0.1667, 0.2567], ["H", 0.8333, 0.5, 0.2567], ["H", 0.0, 0.8333, 0.2567], ["H", 1.0, 0.3333, 0.2567], ["O", 0.5289, 0.6039, 0.7315], ["La", 0.4143, 0.7347, 0.7202], ["O", 0.854, 0.7672, 0.8261], ["La", 0.105, 0.3297, 0.7412], ["O", 0.5974, 0.3863, 0.8913], ["O", 0.8152, 0.0393, 0.6817], ["O", 0.8268, 0.9751, 0.9167], ["O", 0.4851, 0.5609, 0.8354], ["O", 0.8863, 0.643, 0.635], ["O", 0.3389, 0.7011, 0.9614], ["O", 0.536, 0.5118, 0.6384], ["O", 0.8522, 0.4786, 0.9145], ["O", 0.1485, 0.2494, 0.7866], ["O", 0.179, 0.8283, 0.9618], ["Si", 0.2783, 0.3958, 0.8956], ["O", 0.8413, 0.125, 0.9627], ["O", 0.7864, 0.6597, 0.895], ["Si", 0.8134, 0.0274, 0.648], ["O", 0.6405, 0.313, 0.6385], ["La", 0.935, 0.3338, 0.8804], ["O", 0.6964, 0.8417, 0.9616], ["O", 0.6365, 0.9488, 0.7397], ["O", 0.7455, 0.5641, 0.7288], ["O", 0.2415, 0.0765, 0.8982], ["O", 0.6467, 0.6865, 0.7905], ["Si", 0.2329, 0.1338, 0.8674], ["La", 0.2077, 0.4235, 0.8257], ["O", 0.1407, 0.3492, 0.6341], ["O", 0.7158, 0.4979, 0.7998], ["Si", 0.27, 0.1846, 0.7113], ["O", 0.4914, 0.8853, 0.6808], ["O", 0.2855, 0.21, 0.7462], ["La", 0.8299, 0.3529, 0.8038], ["O", 0.4844, 0.4887, 0.9616], ["O", 0.1352, 0.7939, 0.869], ["O", 0.9159, 0.0923, 0.7355], ["Si", 0.4973, 0.8525, 0.648], ["O", 0.3627, 0.2049, 0.9616], ["O", 0.3726, 0.9213, 0.8266], ["La", 0.5077, 0.1586, 0.9201], ["O", 0.1909, 0.0274, 0.7906], ["O", 0.2349, 0.0329, 0.701], ["O", 0.9291, 0.3825, 0.7597], ["O", 0.6086, 0.8484, 0.828], ["O", 0.3883, 0.6975, 0.6365], ["O", 0.1721, 0.6885, 0.7104], ["Si", 0.7628, 0.5049, 0.8886], ["La", 0.5525, 0.9928, 0.7878], ["La", 0.8711, 0.0035, 0.8308], ["O", 0.7955, 0.8275, 0.7398], ["O", 0.8202, 0.1603, 0.6334], ["La", 0.9626, 0.9476, 0.694], ["O", 0.7195, 0.7198, 0.6897], ["O", 0.3878, 0.6671, 0.8018], ["O", 0.1309, 0.6429, 0.7957], ["O", 0.4586, 0.9798, 0.96], ["O", 0.9757, 0.9761, 0.9611], ["O", 0.2974, 0.8333, 0.9164], ["La", 0.3136, 0.3974, 0.6614], ["O", 0.976, 0.4248, 0.704], ["Si", 0.1154, 0.5526, 0.6894], ["O", 0.285, 0.3071, 0.8658], ["Si", 0.8359, 0.4845, 0.9497], ["Si", 0.841, 0.9882, 0.9512], ["O", 0.8002, 0.0745, 0.8691], ["Si", 0.6907, 0.6771, 0.7228], ["O", 0.9325, 0.9864, 0.6382], ["O", 0.0883, 0.0411, 0.851], ["O", 0.7052, 0.1388, 0.912], ["O", 0.6585, 0.8836, 0.6367], ["O", 0.4092, 0.2986, 0.7935], ["O", 0.2427, 0.5569, 0.7566], ["Si", 0.2525, 0.1861, 0.7821], ["La", 0.6001, 0.6704, 0.9205], ["O", 0.9725, 0.4875, 0.9622], ["Si", 0.7867, 0.6708, 0.798], ["La", 0.0761, 0.8425, 0.9099], ["Si", 0.5422, 0.695, 0.8147], ["O", 0.4804, 0.0319, 0.8765], ["O", 0.3253, 0.1883, 0.6379], ["La", 0.3438, 0.7581, 0.8731], ["O", 0.5934, 0.1764, 0.8264], ["O", 0.579, 0.8524, 0.8977], ["La", 0.1064, 0.8356, 0.8214], ["O", 0.7853, 0.0007, 0.7843], ["O", 0.4183, 0.3076, 0.6989], ["Si", 0.7152, 0.009, 0.8985], ["O", 0.1471, 0.2126, 0.7004], ["O", 0.2429, 0.5199, 0.6921], ["O", 0.3831, 0.5627, 0.894], ["O", 0.116, 0.3325, 0.9008], ["Si", 0.3451, 0.3383, 0.9521], ["O", 0.6375, 0.2102, 0.7635], ["O", 0.9211, 0.7198, 0.7774], ["Si", 0.3205, 0.8291, 0.9501], ["La", 0.5549, 0.3563, 0.7495], ["Si", 0.4564, 0.0649, 0.8449], ["La", 0.4414, 0.1171, 0.6671], ["Si", 0.2736, 0.6753, 0.7802], ["O", 0.3544, 0.8234, 0.7636], ["La", 0.5465, 0.389, 0.8387], ["O", 0.1609, 0.5304, 0.8577], ["O", 0.0739, 0.5916, 0.6583], ["O", 0.1548, 0.8464, 0.6381], ["Si", 0.7837, 0.9633, 0.7511], ["O", 0.9788, 0.742, 0.6848], ["O", 0.3553, 0.3436, 0.918], ["La", 0.9896, 0.6124, 0.743], ["O", 0.8112, 0.466, 0.8588], ["O", 0.9562, 0.2797, 0.8296], ["O", 0.829, 0.6252, 0.9588], ["O", 0.3613, 0.1435, 0.8471], ["La", 0.6986, 0.4968, 0.6699], ["O", 0.6331, 0.2745, 0.6995], ["O", 0.2046, 0.3299, 0.9632], ["La", 0.7637, 0.1991, 0.7172], ["O", 0.4792, 0.9747, 0.6323], ["O", 0.6881, 0.3457, 0.9594], ["Si", 0.031, 0.7148, 0.6549]]}, "definitions": "The barrier for holes is the channel's valence edge less the insulator's, and that for electrons is the insulator's conduction edge less the channel's. By our own rule, the glass's valence edge passes over one filled level for every 20 anions, which in oxides usually puts it 0.2 to 0.7 eV under the highest, and with nitrogen can put it further. Its conduction edge passes over up to as many empty levels that are spread over fewer than ten atoms.", "run_times": ["r²SCAN and HSE06 on the channel's crystal (4 atoms): 11 s on 16 vCPUs (Intel Xeon).", "melt, quench and vibrations of the glass with PET-MAD, 6 runs (99 atoms): 2,179 to 2,580 s each on 4 vCPUs (AMD EPYC).", "r²SCAN relaxation of the glass in the DFT code, 6 runs (99 atoms): 121 to 336 s each on 16 vCPUs (AMD EPYC, Intel Xeon).", "levels of the glass in the DFT code, once with HSE06 and twice with dielectric-dependent PBE0, 6 runs (99 atoms): 197 to 767 s each on 16 vCPUs (AMD EPYC, Intel Xeon).", "melt and quench of the insulator on the channel with PET-MAD, 10 runs (287 atoms): 859 to 2,000 s each on 16 vCPUs (AMD EPYC, Intel Xeon).", "r²SCAN relaxation of the stack in the DFT code, 10 runs (377 atoms): 502 to 1,003 s each on 16 vCPUs (AMD EPYC, Intel Xeon)."]}